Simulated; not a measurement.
{"formula": "SrHg2O2Cl2", "space_group": "P2_1/c", "property": "point defect", "of": {"defect": "Sr on Hg's site", "site": ["Hg", "4e", 0.397, 0.6696, 0.3658]}, "method": {"name": "r²SCAN supercell at one k-point, searched from several starting structures in PBEsol, corrected for its size, and set against HSE06's band edges", "program": "VASP 6.6.1, with our DFT code for the band edges and the permittivity, and pydefect 0.10.1 for the correction"}, "notes": ["The band edges are HSE06's, by our DFT code, 3.1 eV apart. Aligned by the mean electrostatic potential, HSE06's valence-band top lies 0.58 eV below r²SCAN's, and its conduction-band bottom 0.34 eV above r²SCAN's, whose gap is 2.16 eV with the supercell's settings. These values leave out spin–orbit coupling, which narrows the ground state's gap by 0.03 eV. Unless it is said below, a deep level stays put while those edges move, so its depth changes by that edge's shift.", "An electron that might trap itself beside it wasn't sought. Only the nearest neighbours are listed, so longer bonds may be left out.", "The remaining notes are on the crystal's structure and ground state.", "The gap in r²SCAN is typically 20 to 30% too narrow, by our tests."], "caution": "Some of these results are doubtful; see the notes after them.", "structure": {"cell": {"a": 8.297, "b": 7.103, "c": 11.597, "beta": 122.32}, "sites": [["Sr", "4e", 0.1523, 0.1236, 0.3752], ["Hg", "4e", 0.233, 0.5629, 0.6051], ["Hg", "4e", 0.397, 0.6696, 0.3658], ["O", "4e", 0.1522, 0.6827, 0.7288], ["O", "4e", 0.3266, 0.0767, 0.9972], ["Cl", "4e", 0.0924, 0.1777, 0.6273], ["Cl", "4e", 0.4572, 0.6024, 0.1137]], "relaxed_in": "r²SCAN", "starting_structure": "a calculated one from the Materials Project"}, "values": {"stable_charges": null, "transition_levels": null, "formation_energy_with_fermi_level_at_valence_band_top_eV": null, "formation_energy_with_fermi_level_in_mid_gap_eV": null}, "ground_state": {"method": "r²SCAN", "program": "our DFT code", "energy_above_hull_meV_per_atom": 0, "magnetic_order": "none"}, "notes_on_the_results": {"notes": ["Charges from +4 to −2 were calculated, in a supercell of 56 atoms whose images lie 10.9 Å apart. There, at one mean-value k-point, away from Γ, VASP relaxed 24 defect structures with PBEsol, and then, with r²SCAN, the best at each charge that the defect held. A relaxation stops, often at its first step in the second functional, once it is predicted to gain under 4 meV more in the first or 8 meV in the second, and that gain is counted. One that runs out of steps may have up to 50 meV left. The size correction (after Kumagai and Oba) uses a static permittivity of 9.7 to 10.9 by axis. Of two sites it is on the one that is lowest at a charge of 0, by 0.34 eV in PBEsol. Its other charges were started only there, and on another site its levels may differ.", "The defect's levels aren't settled, since at a charge of +4 a run didn't finish or didn't settle.", "The study goes on without counting those runs of the defect, so none of the numbers below is settled. That leaves no calculated state at a charge of +4, though one there may be stable. It may lie far lower, so any formation energy below may be far too high, and any charge beyond those that were calculated is a guess. As the Fermi level rises through the gap, the defect's charge goes from +1 to 0. (+1/0) lies 0.74 eV above the valence-band top and 2.35 eV below the conduction-band bottom: its hole traps itself on a single O (one with 2 Hg and 2 Sr neighbours). That comes from the closed shell's own orbital, counted from the band edge, which avoids the self-interaction that spreads such a carrier. This level moves with that edge, so HSE06's shift is no part of its depth. This study doesn't try the perfect crystal, which may trap a hole as deeply by itself.", "At a charge of 0, it has 3 O at 2.44 to 2.49 Å and 3 Cl at 3.03 to 3.13 Å, where Hg had 3 O at 2.07 to 2.58 Å and 1 Cl at 3.10 Å, and lies 0.3 Å off the site. At a charge of +1 the defect has the trapped hole. 74% of its orbital is on one O, with 7% on one Hg nearby. The O's 2 bonds to Hg, of 2.03 to 2.45 Å, lengthen by between 0.01 and 0.54 Å, and its 2 bonds to Sr, of 2.45 Å, lengthen by 0.08 Å. The O moves 0.33 Å relative to those neighbours.", "Formation energy, not settled: 0.17 eV with the Fermi level in mid-gap (−0.57 eV at the valence-band top and 0.17 eV at the conduction-band bottom), with chemical potentials, counted from the elements at 0 K, of −5.70 eV for Sr and 0.00 eV for Hg, in equilibrium with elemental Hg, solid SrCl₂ from the Materials Project and solid Sr₂HgO₂Cl₂ (structure by analogy). By these energies the crystal can't form from Cl₂ and O₂ at 1000 K and 1 bar (−1.20 eV for Cl and −1.10 eV for O), so the growth that needs the least of those gases is taken, whether or not it is the best. Under the conditions that favour it least, it costs 0.02 eV more. Where the energy is below zero, the defect would form until it had moved the Fermi level.", "At a charge of +1 the defect can capture an electron from the conduction-band bottom, which frees 2.35 eV. Its luminescence isn't settled, since its levels aren't, so these numbers are only for information. The atoms then move, by 5.7 amu^½ Å in mass-weighted distance, and give 0.88 eV to phonons, so the emission peaks at 1.47 eV. Of that relaxation, 0.27 eV is the correction for the cell's size, mostly for the ions' polarisation beyond it. The motion and its forces are only those within the cell. By the forces that set off that motion, the phonons' mean energy is 27 meV, and so the Huang–Rhys factor is 32. That makes the band 0.37 eV wide at half its height in the cold, and 0.52 eV at 300 K. The two states' parabolas cross 0.61 eV up, which is the classical barrier to capture without light. Any error in HSE06's gap passes into these energies.", "At a charge of +4 at least one starting structure didn't settle, or rearranged the whole cell, and is left out."], "on_the_method": {"known_error": "This sort of defect wasn't checked systematically, but donors' levels deeper than 0.1 eV were 0.4 eV from measured ones on average, and anion vacancies' 0.6 eV; formation energies were 0.5 eV off for Schottky and Frenkel pairs, nearly all in halides, and a like calculation of neutral oxygen vacancies was 0.8 eV off."}}, "run_times": {"this_property": ["Our DFT code, r²SCAN single point (28 atoms, 18 k-points): 21 s on 4 vCPUs (Intel Xeon).", "Our DFT code, HSE06 single point with band energies (28 atoms, 18 k-points, bands at 1 k-point): 3.6 min on 32 vCPUs (Intel Xeon).", "Our DFT code, r²SCAN single point with band energies (28 atoms, 36 k-points, bands at 4 k-points): 13 s on 16 vCPUs (AMD EPYC).", "Our DFT code, r²SCAN DFPT Γ-point phonons, permittivity and Born charges with their ground state (28 atoms, 36 k-points, further k-points of its own for the field's response): 4.4 min on 16 vCPUs (Intel Xeon).", "pydefect, finite-size charge corrections, 27 runs: 2 to 6 s each on 4 vCPUs (AMD EPYC), summing to 77 s.", "Its runs, timed or not, include those on the perfect crystal, and any on an element, but not those behind its hull of competing phases."]}}